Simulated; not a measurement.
{"formula": "NiB", "space_group": "Cmcm", "property": "relaxed structure and ground state", "method": {"name": "PBEsol", "program": "VASP 6.6.1", "in_general": "The crystal is relaxed with density functional theory in VASP, a plane-wave PAW code, using PBEsol, a GGA functional, with spin. DFT starts from a learned potential's guess (PET-MAD or PET-OMat) where that lies near the starting structure, and from the starting structure too where the guess goes far. A few collinear magnetic orders are tried wherever a moment survives, and the relaxation keeps the starting symmetry unless such an order lowers it. All this is at 0 K, for perfectly ordered crystals, without zero-point energy, spin–orbit coupling, a Hubbard U or long-range dispersion forces. VASP gives the energies, forces and stresses, and our own optimiser moves the atoms and the cell, with the stress corrected for the finite cutoff."}, "values": {"volume_Å3_per_atom": 7.85, "density_g_per_cm3": 7.35, "formation_energy_eV_per_atom": -0.298, "band_gap_eV": 0.0, "magnetic_order": "none"}, "structure": {"cell": {"a": 2.892, "b": 7.311, "c": 2.971}, "sites": [["Ni", "4c", 0, 0.1469, 0.25], ["B", "4c", 0, 0.4319, 0.25]], "relaxed_in": "PBEsol", "starting_structure": "a measured one from the Crystallography Open Database", "before_relaxation": {"space_group": "Cmcm", "cell": {"a": 2.925, "b": 7.396, "c": 2.966}, "sites": [["Ni", "4c", 0, 0.146, 0.25], ["B", "4c", 0, 0.44, 0.25]]}}, "measured": ["Measured at an unlisted temperature: a = 2.925 Å, b = 7.396 Å and c = 2.966 Å (Wyckoff, Crystal Structures, volume 1, 1963; COD 9008947). The relaxed volume is 2.1% smaller. In the measured cell, the relaxed fractional coordinates put every atom within 0.06 Å of its measured place."], "notes_on_the_results": {"notes": ["Relaxed NiB: space group Cmcm, 4 atoms in the primitive cell, 7.85 Å³ per atom, 7.35 g/cm³", "Neighbours: Ni has 7 B (1 at 2.08, 2 at 2.14 and 4 at 2.15 Å) and 6 Ni (4 at 2.56 and 2 at 2.61 Å). B has 2 B at 1.79 Å (112° apart) and 7 Ni (1 at 2.08, 2 at 2.14 and 4 at 2.15 Å).", "Formation energy: −0.298 eV per atom, from ferromagnetic fcc Ni (space group Fm-3m) and α-rhombohedral B (space group R-3m).", "Magnetism: no moments. No lower state came from starting with parallel spins.", "Band gap (PBEsol): none, so it is a metal. Its electrons could fill whole bands, but these overlap the next by at least 1.94 eV. The density of states at the Fermi level, averaged over about 0.1 eV, is 0.28 per eV per atom."]}, "run_times": {"this_calculation": ["VASP, PBEsol single point, 3 runs (4 atoms, light settings): from 9 s (160 k-points, spin-polarised) to 15 s (864 k-points, spin-polarised) on 16 vCPUs (Intel Xeon), summing to 33 s.", "The learned potential PET-OMat, finite-difference Hessian to precondition DFT's relaxation, 2 runs (4 atoms): 6 to 7 s each on 4 vCPUs (AMD EPYC).", "VASP, PBEsol relaxation, 2 runs (4 atoms): 30 s (560 k-points, 4 steps) and 87 s (3,600 k-points, 3 steps) on 16 vCPUs.", "VASP, PBEsol single point with band energies (4 atoms, 1,440 k-points, bands at 568 k-points): 26 s on 16 vCPUs (Intel Xeon).", "Together these used 48 vCPU-minutes."]}}